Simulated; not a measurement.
{"formula": "Bi3InSn2Se8", "space_group": "C2/m", "property": "refractive index and optical absorption", "method": {"name": "r²SCAN+rVV10 by independent particles, moved to HSE06's gap, without excitons, local fields, phonons or spin–orbit coupling", "program": "dft", "known_error": "In our test on PbTe, whose gap spin–orbit coupling nearly closes, this method falsely made it a solar cell of 28% efficiency."}, "notes": ["If p, d or f levels of Bi form a band edge, spin–orbit coupling mixes them, which can brighten a weak or forbidden transition, though not one that parity forbids, and can shrink the spread between polarisations.", "The onsets share the error of HSE06's gap. In our tests on 56 compounds of Tl, Pb or Bi, HSE06 without spin–orbit coupling missed the measured gap by 0.5 eV on average, and was usually too wide.", "Coordinates of k are in the reciprocal axes of the conventional cell.", "The remaining notes are on the crystal's structure and ground state.", "Without spin–orbit coupling, the gap in r²SCAN+rVV10 of a compound of Pb, Bi or Po can be far wider than the real one, as it is in PbTe and Bi₂Te₃.", "With spin–orbit coupling a gap in r²SCAN+rVV10 is usually too narrow, so it needn't be nearer the real one than the gap without."], "caution": "Some of these results are doubtful; see the notes after them.", "values": {"refractive_index_at_long_wavelengths": 3.91, "electronic_permittivity": 15.3, "refractive_index_at_589_nm": 4.99, "refractive_index_at_589_nm_by_polarisation": {"at 39° from c": 4.63, "along b": 5.24, "at 15° from a": 5.13}, "birefringence_at_long_wavelengths": 0.402, "birefringence_at_589_nm": 0.612, "abbe_number": null, "onset_of_direct_absorption_at_1_per_μm_eV": 1.07, "onset_above_band_gap_eV": 0.42, "onset_of_direct_absorption_at_10_per_μm_eV": 1.77, "direct_absorption_at_589_nm_per_μm": 30, "efficiency_of_an_ideal_solar_cell_0.5_μm_thick_by_direct_absorption_percent": 16.5}, "structure": {"cell": {"a": 13.636, "b": 4.123, "c": 15.429, "beta": 114.09}, "sites": [["Bi", "2a", 0, 0, 0], ["Bi", "4i", 0.3495, 0, 0.1396], ["In", "2d", 0, 0.5, 0.5], ["Sn", "4i", 0.2819, 0, 0.6428], ["Se", "4i", 0.0028, 0, 0.1918], ["Se", "4i", 0.1184, 0, 0.4648], ["Se", "4i", 0.3354, 0, 0.9365], ["Se", "4i", 0.3397, 0, 0.3209]], "relaxed_in": "r²SCAN+rVV10", "starting_structure": "a calculated one from the Open Quantum Materials Database"}, "ground_state": {"method": "r²SCAN+rVV10", "program": "dft", "energy_above_hull_meV_per_atom": 8, "magnetic_order": "none"}, "notes_on_the_results": {"notes": ["Spin–orbit coupling takes much of HSE06's gap, so this spectrum, which lacks it, may be far from the real one.", "Every transition is moved up by 0.18 eV, which makes the least direct gap 0.74 eV, as in HSE06. The band gap in HSE06 is 0.65 eV, and without phonons nothing is absorbed between the two.", "The transition across r²SCAN+rVV10's least direct gap, at the zone-boundary point k = (1, 0, −0.5), is forbidden or nearly so: its Kane energy 2|p|²/m is under 0.01 eV. The first transition at that point whose mean Kane energy is 1 eV or more lies 1.00 eV higher.", "Direct absorption that is under 1 per μm, but can still matter in a thick piece, begins at the least direct gap of 0.74 eV.", "Some polarisation reaches 1 per μm at 1.00 eV, and at 1.08 eV all of them do, a spread of 0.08 eV. The first polarisation lies at 23° from a and the last along b, 90° apart.", "Up to 8 eV, the mean ε₂, smoothed, has a peak of 25 at 3.0 eV.", "Light of 589 nm lies above the direct gap, so the index there is the real part of a complex one, which we haven't tested and which can change fast with the wavelength. The mean index doesn't rise from 656 nm to 486, where it is 4.97 and 4.76, so it has no Abbe number.", "Sunlight (AM1.5G) offers 61.1 mA/cm² above the band gap of 0.65 eV, of which a film 500 nm thick on a mirror, with no reflection at its front, absorbs 48.3 by direct transitions. With only the radiative loss of a perfect absorber with that gap, a film's efficiency would be 16.5%.", "Spin–orbit coupling, which is left out, narrows the least direct gap by 0.57 eV, and may move the onsets by as much. A solar cell's efficiency could be far from this one.", "Spin–orbit coupling may invert these bands, which would make this spectrum's edge false."]}, "run_times": {"this_property": ["HSE06 single point with band energies (14 atoms, 40 k-points, bands at 4 k-points): 55 s on 32 vCPUs (Intel Xeon).", "r²SCAN+rVV10 single point with independent-particle optics, 2 runs (14 atoms, 108 k-points): 30 s (1 k-point for the optics, 22 empty bands) and 6.1 min (71 empty bands) on 16 vCPUs (AMD EPYC).", "Together these used 2.3 vCPU-hours."]}}